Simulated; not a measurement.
{"formula": "SrNbV2O8", "space_group": "P-3m1", "property": "orbital make-up of the electronic states", "method": {"name": "r²SCAN+U (U = 1 eV on V), with Löwdin's projections of the states", "program": "our DFT code", "known_error": "In our tests on eleven compounds of Cr to Ni, VASP's U, which acts on other orbitals than our DFT code's, gave the d states 1 to 9 points more of the valence edge, in one made the lowest empty state another band's, and moved the d states' centre up by up to 0.4 eV and the anion's p down by up to 0.6 in the five where those were compared, while another choice of orbitals often changes a share by 10 to 60% of itself."}, "notes": ["Our DFT code projects the states on free atoms' orbitals, made orthogonal by Löwdin's method, and our own script averages over energy, so counts and shares are approximate.", "A shell's centre is the mean energy of the middle 80% of its filled states, over all its element's atoms, and its marks are the means around their 10% and 90% points. Its count includes its share of the bonds, so a formally empty shell has one too.", "What a shell has below the lowest energy that is counted, as in the 2s bands of N, O and F, is left out, so its count can be short.", "Energies are from the Fermi level, and states are counted down to −12 eV. A shell may have gaps between its marks, so its centre is a mean and needn't be a level. Weight in a distant band can pull a mark far out, and the centre too.", "The U lowers the filled states of the shell that it acts on and raises the empty ones, so these figures depend on its size.", "Densities of states are of both spins, and are converged to about 5%, except beside narrow peaks and in dips. Those at the Fermi level are averaged over about 0.1 eV, so beside a steep edge they take in its tail.", "The rest of the states lies in shells that aren't named, such as most elements' outer s, or in no orbital, as between the atoms. Most metals' empty p shells aren't projected on, so their neighbours' counts and shares take in part of that weight.", "The empty d shell of Sr is projected on for the shares, and not for the counts.", "The d shell of Sr is wide enough to take in part of the neighbours' states, so its weight at the Fermi level can be too high.", "The remaining notes are on the crystal's structure and ground state.", "r²SCAN+U can choose the wrong magnetic order, or give one to a crystal that really has none."], "caution": "The crystal's structure or ground state is in some doubt; see the notes after the results.", "structure": {"cell": {"a": 5.565, "c": 6.794}, "sites": [["Sr", "1a", 0, 0, 0], ["Nb", "1b", 0, 0, 0.5], ["V", "2d", "1/3", "2/3", 0.2338], ["O", "2d", "1/3", "2/3", 0.9923], ["O", "6i", 0.1612, 0.8388, 0.318]], "relaxed_in": "r²SCAN+U (U = 1 eV on V)", "starting_structure": "a calculated one from the Alexandria database"}, "values": {"filled_shells": {"Nb 4d": {"electrons_per_atom": 2.6, "centre_eV": -6.39, "lower_mark_eV": -7.8, "upper_mark_eV": -1.5}, "V 3d": {"electrons_per_atom": 3.0, "centre_eV": -5.82, "lower_mark_eV": -7.4, "upper_mark_eV": -2.7}, "O 2p": {"electrons_per_atom": 4.9, "centre_eV": -5.2, "lower_mark_eV": -7.2, "upper_mark_eV": -3.6}}, "states_at_the_fermi_level_per_eV_per_atom": 0.15, "mean_states_per_eV_per_atom_in_ranges_from_the_fermi_level": {"−1.5 to 0 eV": 0.056, "−0.3 to 0 eV": 0.21, "0 to 0.3 eV": 0.16, "0 to 1.5 eV": 0.44}, "shares_at_the_fermi_level_percent": {"V 3d": 49, "Nb 4d": 31, "O 2p": 17, "Sr 4d": 1, "the rest": 3}, "states_at_the_fermi_level_per_eV_per_atom_of_its_element": {"Sr 4d": 0.011, "Nb 4d": 0.56, "V 3d": 0.45, "O 2p": 0.039}}, "ground_state": {"method": "r²SCAN+U", "program": "our DFT code", "energy_above_hull_meV_per_atom": 91, "magnetic_order": "ferromagnetic", "kind_of_order_is_decided_in_this_method": false}, "notes_on_the_results": {"notes": ["Within 1.5 eV of the Fermi level the density of states, per eV and atom and averaged over about 0.1 eV, is highest (0.87) at +0.85 eV. It stays above half of that from +0.43 to +1.13 eV. Unaveraged, it is under 0.002, as in a gap or a very light band, from about −3.12 to −0.62 eV.", "The remaining notes are on the crystal's structure and ground state.", "The magnetic order is undecided, since the lowest states are too close to rank with confidence.", "The Nb and V ions lie on a symmetry axis and, by a rough count from the net moment, may have their d level partly filled, and no run started from a Jahn–Teller distortion that alternates from ion to ion. So r²SCAN+U could have missed a gap that needs such a distortion, or an order of the orbitals or charges.", "The electrons with a U may settle in several states, and this is the lowest that a search found in this cell.", "The ground state's Fermi level lies about 0.6 eV above a gap of about 2.5 eV, with 1 electron between them for every 12 atoms.", "The crystal comes out as a metal with its U, which suits insulators: a U favours moments, and an order of charges or orbitals that would open a gap can be missed."]}, "run_times": {"this_property": ["Our DFT code, r²SCAN+U single point with density of states, 2 runs (12 atoms, 384 k-points, 1,960-point k-mesh for the density of states, spin-polarised): 36 to 41 s each on 16 vCPUs (AMD EPYC).", "Of these, the runs added for the analysis of the shells (methods run: r²SCAN+U) used 11 vCPU-minutes.", "Of these, the runs added for the analysis of the Fermi level (methods run: r²SCAN+U) used 9.6 vCPU-minutes.", "A calculation may also rest on runs that weren't added for it."]}}